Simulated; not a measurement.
{"formula": "Al4SiC4", "space_group": "P6_3mc", "property": "barrier to an ion's migration", "of": {"ion": "Al", "charge": 3, "mechanism": "vacancy", "path": "the easiest"}, "method": {"name": "HSE06 in a supercell, on paths from nudged elastic bands in the learned potential PET-MAD", "program": "The DFT code, with UPET 0.3.1 and ASE 3.30 for the paths", "known_error": "In our tests on 21 barriers of charged defects in insulators, nearly all of them vacancies, HSE06 missed the measured one by 0.16 eV on average and was too low in 17, where r²SCAN missed by 0.13 eV; none of those had a charge of over 2, for which supercells err more."}, "notes": ["The barrier is the least energy, above the lowest form of one isolated vacancy, at which the hops that were found join into an endless path. The energy to make the vacancy, its binding to other defects, and zero-point motion are left out.", "The potential's own figures and the size corrections come from structures that the learned potential PET-MAD relaxed and DFT didn't. The potential was trained on r²SCAN, and has no notion of charge.", "Each energy has its own size correction, for the strain between the defect and its periodic copies, which the potential finds in a cell of 252 atoms. The nearest copies lie hardly farther off in the larger cell, so it shows only part of the strain. By a sum over point charges, the charge's interaction with its copies makes the barrier too high by about 2.8 eV divided by the static permittivity, which wasn't calculated.", "HSE06 samples the supercell's whole zone with one special k-point.", "An element's sites are numbered in the order in which the structure lists them.", "The search follows a limited number of forms and hops, and can miss a lower path.", "Fixed settings of the search for hops, unless a run says otherwise: BFGS relaxes the defect's forms to 0.015 eV/Å or for 150 steps, whichever comes first. Each hop is first relaxed halfway along, in up to 5 of the roomiest ways past the atoms in between. Only hops that may bear on a barrier, and a few more, get a band, by one of those ways. Another way gets one only if its middle lies below that band's top, so a lower way can be missed. A band starts with 5 to 9 images between its ends, and has springs of 1 eV/Å² and the improved tangent. FIRE moves it to 0.3 eV/Å or for 25 steps, and then, with its top image climbing and looser limits for the others, to 0.04 eV/Å or for 80 steps. A band that passes a resting place is split there. A top image that hasn't settled is then moved on its own, by BFGS. A hop is given up if its ends relax to other places, if over 0.12 eV/Å is left on its top image, or if an atom jumps over 2.2 Å between images. In a larger cell BFGS relaxes each form and saddle to 0.01 eV/Å or for 110 steps, with a saddle kept from moving along its band. Any band still running 120 minutes into the search is stopped, and so is any relaxation at 180 minutes.", "Fixed settings of DFT's correction of a hop: it takes up to 10 quasi-Newton steps, which start from the potential's force constants and move no atom over 0.2 Å. They end once the next is predicted to change the energy by under 0.02 eV, or 0.06 after the last that is allowed, and that change is added. A saddle whose first forces reach 0.15 eV/Å (rms) is also tested by a step off it, if any step is left. HSE06 takes its own such steps after the semilocal functional's, from that one's geometry and force constants wherever it has settled the cell.", "The remaining notes are on the crystal's structure and ground state.", "The gap in r²SCAN is typically 20 to 30% too narrow, by our tests."], "caution": "Some of these results are doubtful; see the notes after them.", "structure": {"cell": {"a": 3.276, "c": 21.689}, "sites": [["Al", "2a", 0, 0, 0], ["Al", "2b", "1/3", "2/3", 0.0849], ["Al", "2b", "1/3", "2/3", 0.3035], ["Al", "2b", "1/3", "2/3", 0.8956], ["Si", "2a", 0, 0, 0.1858], ["C", "2a", 0, 0, 0.1], ["C", "2a", 0, 0, 0.3488], ["C", "2b", "1/3", "2/3", 0.2132], ["C", "2b", "1/3", "2/3", 0.9836]], "relaxed_in": "r²SCAN", "starting_structure": "a measured one from the Crystallography Open Database"}, "values": {"barrier_eV": 1.32, "path_crosses_the_crystal": "in the ab plane", "hops_calculated_in_DFT": [{"between": "Al4 and Al4", "length_Å": 3.28, "direction": "along a", "saddle_above_the_lowest_form_eV": 1.32}], "neighbours_of_the_moving_ion": {"at_the_limiting_saddle": "2 C at 1.91 to 1.98 Å, 1 more C at 2.33 Å and 4 Al at 2.50 to 2.82 Å", "nearest_other_atom_there": "C at 2.63 Å", "nearest_C_there_had_they_not_moved": "1.88 Å", "nearest_C_when_it_is_on_its_lattice_site": "4 at 1.91 to 2.15 Å"}, "size_correction_in_the_barrier_eV": -0.01, "by_the_learned_potential_alone": {"barrier_eV": 1.31, "energies_along_the_limiting_hop_without_size_correction_eV": [0.29, 0.83, 1.33, 1.17, 1.12, 1.21, 1.33, 0.67, 0.29], "limiting_hop_bows_by_Å": 0.6}}, "ground_state": {"method": "r²SCAN", "program": "dft", "energy_above_hull_meV_per_atom": 51, "magnetic_order": "none"}, "notes_on_the_results": {"notes": ["The supercell has 126 atoms and repeats every 8.7 Å, with the crystal's lattice held. The vacancy is made by removing Al³⁺, against a uniform background charge, so no polaron goes with it. A real vacancy may take a lower charge than that. The lattice is r²SCAN's, and HSE06's own could give another barrier. The potential has no notion of charge, so its own energies may be those of another charge.", "As the potential relaxes it, without DFT, the vacancy is lowest at Al3. It is 0.29 eV higher at Al4, 2.52 eV higher at Al2 and 2.65 eV higher at Al1.", "In the potential, and before any correction for the cell's size, the limiting hop has a resting place on the way, 0.21 eV below the saddle.", "For comparison, r²SCAN by the DFT code puts the limiting saddle 1.31 eV above the same form of the vacancy, with the same correction for the cell's size, where HSE06 has 1.32.", "On the vacancy and the saddle as r²SCAN had relaxed them, HSE06 found forces of 0.04 and 0.05 eV/Å (rms), for which the change from relaxing, under 0.02 eV, was only estimated.", "Of 14 candidate hops, the potential has a finished band for 2. With no correction for the cell's size, it has the limiting hop's top at 1.33 eV. The lowest hop that this calculation left to the potential is one from Al3 to Al3, of 3.28 Å along a, with its top at 1.60 eV. Those with no finished band include one from Al3 to Al4, of 2.75 Å, whose roughly relaxed middle lies at 2.31 eV.", "In the supercell the potential has 1.33 eV for the saddle that limits its own easiest path, and on the same structures, with no atom moved, a second potential, PET-OMat, has 1.28 eV.", "The remaining notes are on the crystal's structure and ground state.", "Learned potentials relaxed some other structures of this formula and put them higher, and DFT didn't calculate them, so one may still be lower."]}, "run_times": {"this_property": ["HSE06 single point, 3 runs: from 10 s (18 atoms, 36 k-points) to 57 s (125 atoms, 1 k-point, charged cell) on 16 vCPUs (AMD EPYC), summing to 2.0 min.", "r²SCAN single point, 6 runs: from 7 s (18 atoms, 36 k-points) to 31 s (125 atoms, 1 k-point, charged cell) on 4 vCPUs (AMD EPYC), summing to 2.5 min.", "The learned potential PET-MAD, relaxations and nudged elastic bands for a vacancy's hops, then single points of the smaller cell in PET-OMat (125 atoms, at least 2 paths, minima and saddles relaxed again with 251 atoms): 19 min on 16 vCPUs (AMD EPYC).", "The learned potential PET-MAD, finite-difference Hessian to precondition DFT's steps, 2 runs (125 atoms): 3.8 to 4.1 min each on 4 vCPUs (AMD EPYC).", "Together these used 6.3 vCPU-hours."]}}